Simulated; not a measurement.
{"formula": "Sc2SiO5", "space_group": "I4_1/amd", "property": "Seebeck coefficient against doping and temperature", "of": {"carriers": "holes"}, "method": {"name": "Boltzmann equation at a constant relaxation time, on r²SCAN's bands with spin–orbit coupling", "program": "The DFT code and BoltzTraP2 26.3.1", "known_error": "In our only tests with gaps over 1 eV in r²SCAN, on three oxides and TiCoSb, whose gaps reach 2.2 eV, it fell short of all 14 measured coefficients, typically by a third."}, "notes": ["BoltzTraP2 interpolated the bands from 99 k-points that symmetry leaves distinct, and misses further points near the edges by about 3 meV.", "Each mass is that of one parabolic band with as many holes and the same conductivity or Seebeck coefficient.", "The values without an axis are for grains of all orientations side by side.", "While one sign of carrier conducts, the coefficient depends on how the relaxation time changes with energy, and not on its length. The second set of values has scattering in proportion to the density of states, which in doped crystals missed measurements by more, nearly always falling short, and sometimes had the wrong sign.", "Doping only moves the Fermi level in the static crystal's bands, which is crude at 10²¹ per cm³. Phonon drag and polarons are left out, and whether the crystal can be so doped or so heated isn't calculated.", "The remaining notes are on the crystal's structure and ground state.", "The gap in r²SCAN is typically 20 to 30% too narrow, by our tests."], "caution": "Some of these results are doubtful; see the notes after them.", "structure": {"origin_choice": 2, "cell": {"a": 5.586, "c": 12.716}, "sites": [["Sc", "8c", 0, 0, 0], ["Si", "4b", 0, 0.25, 0.375], ["O", "4a", 0, 0.75, 0.125], ["O", "16h", 0, 0.0025, 0.3062]], "relaxed_in": "r²SCAN", "starting_structure": "a calculated one from the Alexandria database"}, "values": {"net_doping_per_cm3": [1e+18, 1e+19, 1e+20, 1e+21], "seebeck_coefficient_microvolt_per_K": {"300 K": [697, 500, 309, 149], "600 K": [802, 604, 406, 215], "900 K": [846, 648, 449, 254]}, "seebeck_coefficient_with_scattering_by_density_of_states_microvolt_per_K": {"300 K": [587, 390, 200, 66], "600 K": [715, 517, 322, 147], "900 K": [784, 585, 388, 200]}, "seebeck_coefficient_by_axis_microvolt_per_K": {"a": {"300 K": [704, 506, 316, 156], "600 K": [808, 610, 413, 221], "900 K": [850, 652, 454, 258]}, "c": {"300 K": [680, 482, 291, 129], "600 K": [780, 582, 385, 195], "900 K": [829, 631, 433, 238]}}, "conductivity_over_relaxation_time_1e18_per_ohm_m_s": {"300 K": [0.014, 0.14, 1.4, 12], "600 K": [0.011, 0.11, 1.0, 9.8], "900 K": [0.0086, 0.086, 0.85, 8.1]}, "conductivity_over_relaxation_time_by_axis_1e18_per_ohm_m_s": {"a": {"300 K": [0.015, 0.15, 1.5, 14], "600 K": [0.012, 0.12, 1.2, 11], "900 K": [0.01, 0.1, 1.0, 9.7]}, "c": {"300 K": [0.011, 0.11, 1.1, 9.1], "600 K": [0.0074, 0.074, 0.73, 6.5], "900 K": [0.0054, 0.054, 0.54, 5.0]}}, "fermi_level_below_the_valence_band_top_eV": {"300 K": [-0.13, -0.07, -0.01, 0.07], "600 K": [-0.35, -0.23, -0.11, 0.02], "900 K": [-0.58, -0.4, -0.22, -0.04]}, "conductivity_mass_in_electron_masses": {"300 K": [2.1, 2.1, 2.1, 2.3], "600 K": [2.7, 2.7, 2.7, 2.9], "900 K": [3.3, 3.3, 3.3, 3.5]}, "seebeck_mass_in_electron_masses": {"300 K": [4.8, 4.9, 5.1, 6.1], "600 K": [5.4, 5.5, 5.5, 5.5], "900 K": [5.1, 5.1, 5.1, 5.0]}, "highest_power_factor_over_relaxation_time_1e10_W_per_m_K2_s": {"300 K": 27, "600 K": 46, "900 K": 52}, "doping_at_that_power_factor_per_cm3": {"300 K": 1e+21, "600 K": 1e+21, "900 K": 1e+21}, "seebeck_coefficient_at_that_power_factor_microvolt_per_K": {"300 K": 149, "600 K": 215, "900 K": 254}, "gap_of_these_bands_eV": 3.23}, "ground_state": {"method": "r²SCAN", "program": "dft", "energy_above_hull_meV_per_atom": 65, "magnetic_order": "none"}, "notes_on_the_results": {"notes": ["The bands have a gap of 3.23 eV, against a gap of 3.23 eV without spin–orbit coupling.", "Within 0.3 eV of their top, the valence bands have maxima at the zone-boundary point k = (0, 0, 1) (one valley, shared by 2 bands), at the zone-boundary point k = (0.5, 0, 0.5) (4 valleys, 0.06 eV lower), at Γ (one valley, 0.10 eV lower), at a point near k = (0.33, 0, 0) (4 valleys, 0.17 eV lower) and further off at other points. Here k is in the reciprocal axes of the conventional cell. Valleys with a barrier of under 15 meV between them count as one.", "The highest power factor is sought among the dopings of 10¹⁷ to 10²¹ per cm³ that give the coefficient the carriers' own sign, and leave the Fermi level within 0.5 eV of the gap. At 300, 600 and 900 K it is still rising at one of those limits.", "The remaining notes are on the crystal's structure and ground state.", "Another structure of this formula, one from the Materials Project in space group C2/c, lies 49 meV per atom below the crystal."]}, "run_times": {"this_property": ["r²SCAN+SOC single point with band energies, 2 runs (16 atoms, 75 k-points): 13 s (bands at 27 k-points) and 23 s (bands at 108 k-points) on 16 vCPUs (Intel Xeon).", "BoltzTraP2, band interpolation and Boltzmann transport (16 atoms, 12 bands, 99 irreducible k-points): 4 s on 4 vCPUs (AMD EPYC).", "BoltzTraP2, band interpolation and search for valleys (16 atoms, 12 bands, 99 irreducible k-points): 2 s on 4 vCPUs (AMD EPYC).", "Together these used 10 vCPU-minutes."]}}